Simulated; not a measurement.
{"material": "amorphous SiO₂/largely crystalline HfO₂ with an oxide layer of 75% Nb and 25% La", "family": "dipole layers between amorphous silica and largely crystalline hafnia", "design": {"dopant": "Nb", "codopant": "La", "share": 25}, "added_cations_1e14_per_cm2": {"La": 1.81, "Nb": 5.44}, "method": "Learned potentials made this structure. NEP89 quenched the two films, and PET-MAD relaxed them, and then, with every mass set to 25 u, melted the middle of the stack at 5000 K, held it at 3200 K for 4.5 ps, cooled it to 1400 K in 9 ps and then to 100 K, and relaxed it. r²SCAN at 500 eV (PAW, Γ point, dipole correction) then relaxed it for up to 12 steps, towards 0.12 eV/Å. Atoms tagged 0 stayed where the potentials put them, and those tagged 2 moved as one body. The undoped stacks' and crystalline oxides' values were calculated beforehand in the DFT code, with the same PAW files. A threshold shift is the vacuum step of a blank, which is the same stack with a layer of HfO₂, less this stack's.", "check_against_measurements": "This method missed its check: for six elements, differences between mean shifts were 0.32 V off, where 0.25 was allowed and predicting no change gives 0.44. That supports a large change's direction, and not its size. The other quantities are unchecked. No measured shift was compared for Nb.", "limits": "There is no silicon channel, gate metal or fixed charge, and the layer was put at the interface by hand. The potentials have no explicit long-range electrostatics. PET-MAD's energies favour large dipoles more than r²SCAN's do, so it probably exaggerates differences between layers. The slab's free faces can set its gap. The melt's height is fixed by an assumed volume for each oxide, which the added thickness mostly repeats.", "note": "This is one small glass. Its step scatters from glass to glass by 0.6 to 1.2 V, depending on the layer, so only the mean of many is a prediction. A state's shares are as the DFT code divides it among the atoms, and another division would give other shares.", "zero_of_the_shifts": "The blank only adds HfO₂ to HfO₂, which should shift nothing, yet its vacuum step lies 0.26 ± 0.05 V from that of the stack with no layer, for an unknown cause. So the zero of these shifts is unsure by about that much, and those from the blank were mostly more negative than the measured ones. This layer's mean shift is negative from the blank and positive from the stack with no layer, so the calculation doesn't show which way it moves a threshold.", "threshold_shift_of_all_cells_V": {"mean": -0.256, "standard_error": 0.071, "cells": 127, "mean_from_the_stack_with_no_layer": 0.009}, "r2SCAN": {"vacuum_step_hafnia_less_silica_eV": -0.484, "slab_gap_eV": 3.129, "highest_filled_state_shares": {"O": 0.95, "Si": 0.0, "Hf": 0.04, "Nb": 0.0, "La": 0.0}, "lowest_empty_state_shares": {"O": 0.31, "Si": 0.0, "Hf": 0.06, "Nb": 0.63, "La": 0.0}, "threshold_shift_V": -0.522, "largest_force_left_eV_per_angstrom": 0.09, "dopants": {"La": {"effective_coordination_number": 4.27, "oxygen_bond_angstrom": 2.364, "share_of_its_oxygens_on_Si": 0.33, "share_of_its_oxygens_on_Hf": 0.44}, "Nb": {"effective_coordination_number": 5.21, "oxygen_bond_angstrom": 1.953, "share_of_its_oxygens_on_Si": 0.14, "share_of_its_oxygens_on_Hf": 0.68}}, "Si_O_Si_bridges": 43, "oxygens_on_one_Si": 10, "O_O_bonds": 0}, "structure_from_the_learned_potentials": {"cell_angstrom": [10.5, 10.5, 30.0], "elements": "O Si O Si O O O O O O Si O Si O O O O Si O Si O O O Si O O Si O O O O Si Si Si O O Si O Si O O O O O O O Si Si Si O Si O Si Si O Si O O O O Si O Si Si O O O O O O Si O O Hf O O Hf Hf Hf Hf O Hf O O Hf O Hf Hf Hf Hf O Hf O O O Hf O O Hf Hf O O O O O O O O O O O Hf Hf O O O O O Hf O Hf Hf O Hf Hf O O O Hf O O O O O O O Hf O O O O O O O Nb O O O O O Nb O O Nb La O O Nb Nb O O O La O O O O O Nb O", "tags": "01110011101001001010010001100110000011100011000111010000011110111111101121121222211212222111122112211222212212121121222121121112222112111112121111111111111111111111111111", "positions_angstrom": [[3.092, 1.121, 7.772], [1.58, 6.951, 9.81], [5.106, 6.036, 10.194], [6.056, 10.398, 10.339], [2.183, 6.984, 5.981], [3.866, 6.94, 8.022], [1.546, 2.339, 9.653], [10.341, 4.238, 10.243], [3.025, 9.779, 12.448], [9.058, 6.115, 8.69], [3.039, 9.584, 10.83], [5.565, 9.463, 7.614], [1.804, 0.98, 8.738], [8.433, 5.722, 11.251], [3.583, 2.873, 5.958], [0.832, 9.074, 6.619], [8.633, 1.716, 10.587], [8.568, 6.41, 7.18], [1.964, 10.394, 9.908], [7.041, 9.083, 8.175], [3.903, 4.361, 8.255], [5.996, 1.038, 17.482], [1.005, 6.893, 8.293], [4.42, 4.039, 6.741], [9.868, 6.897, 6.29], [5.292, 7.788, 12.268], [7.568, 10.071, 13.023], [9.535, 0.22, 5.611], [8.294, 2.97, 8.241], [0.127, 2.208, 12.036], [4.491, 10.015, 10.262], [8.001, 0.454, 6.144], [0.483, 0.132, 6.346], [3.167, 1.306, 6.167], [6.786, 10.088, 5.406], [8.024, 4.979, 6.557], [7.131, 9.353, 17.529], [4.044, 5.244, 16.551], [7.422, 4.513, 11.672], [7.524, 7.674, 7.422], [7.779, 2.079, 5.966], [0.487, 0.898, 7.793], [6.941, 9.135, 9.763], [8.254, 3.439, 12.573], [7.997, 10.326, 7.673], [5.934, 3.531, 6.948], [3.774, 6.914, 6.377], [7.541, 2.388, 9.602], [0.901, 3.163, 10.878], [2.507, 8.088, 10.465], [7.532, 3.424, 6.889], [3.615, 10.277, 15.039], [3.947, 5.738, 9.128], [5.308, 9.598, 6.017], [4.627, 8.132, 5.665], [0.841, 7.464, 6.769], [4.285, 0.281, 5.599], [6.355, 1.266, 9.466], [6.538, 0.103, 11.842], [0.122, 8.379, 17.303], [8.99, 2.045, 12.144], [4.343, 5.45, 5.913], [9.611, 5.693, 10.149], [5.069, 6.267, 11.832], [6.928, 3.704, 10.346], [8.161, 10.03, 16.468], [2.022, 3.828, 11.819], [2.514, 5.648, 9.886], [8.571, 0.898, 13.192], [1.712, 0.873, 5.534], [2.406, 4.974, 12.927], [5.385, 6.353, 18.669], [3.747, 3.019, 22.587], [6.547, 4.802, 19.347], [1.184, 1.068, 17.01], [8.948, 8.266, 24.542], [4.104, 6.68, 20.471], [10.244, 3.014, 24.17], [2.333, 8.267, 23.069], [4.996, 3.015, 24.171], [6.468, 10.015, 22.779], [4.688, 8.949, 13.813], [1.039, 3.095, 15.192], [8.997, 6.514, 22.584], [9.032, 9.954, 20.388], [8.947, 1.268, 24.541], [10.244, 6.514, 24.169], [10.246, 10.014, 24.171], [7.581, 1.265, 23.066], [1.416, 4.749, 19.276], [4.936, 8.488, 20.256], [3.936, 3.031, 20.498], [10.392, 1.322, 20.648], [8.996, 10.014, 22.584], [3.698, 8.268, 24.545], [4.226, 0.25, 16.931], [7.991, 8.212, 20.959], [3.698, 4.772, 24.546], [2.332, 4.768, 23.07], [4.327, 7.22, 17.115], [9.311, 1.828, 16.207], [0.888, 4.765, 24.592], [3.698, 1.268, 24.544], [8.948, 4.767, 24.542], [1.219, 6.517, 22.781], [2.7, 6.496, 18.876], [8.998, 3.015, 22.583], [6.141, 8.264, 24.59], [10.388, 4.737, 20.648], [6.47, 3.014, 22.781], [3.626, 2.189, 16.201], [4.996, 10.014, 24.171], [1.326, 1.279, 19.132], [3.477, 0.572, 18.672], [6.14, 1.265, 24.592], [7.786, 3.002, 19.02], [1.219, 3.015, 22.782], [1.219, 10.017, 22.782], [7.582, 4.765, 23.066], [2.52, 3.037, 19.066], [2.331, 1.266, 23.07], [9.201, 6.532, 20.462], [5.13, 4.872, 20.787], [7.581, 8.266, 23.067], [3.639, 9.954, 20.464], [2.545, 8.097, 20.931], [2.625, 4.781, 20.918], [3.747, 10.016, 22.586], [4.995, 6.514, 24.17], [6.468, 6.515, 22.779], [3.748, 6.518, 22.586], [7.816, 4.778, 20.98], [4.486, 7.578, 15.164], [0.89, 8.265, 24.594], [0.177, 6.367, 18.674], [2.602, 1.338, 20.975], [9.256, 2.989, 20.484], [2.919, 8.617, 17.523], [0.012, 3.056, 18.669], [0.89, 1.264, 24.594], [9.903, 0.097, 18.555], [6.14, 4.764, 24.592], [5.179, 1.177, 20.544], [1.688, 9.807, 19.517], [10.0, 0.036, 16.614], [7.842, 1.258, 20.862], [6.452, 9.769, 14.173], [0.205, 6.809, 10.688], [10.312, 8.293, 20.126], [6.186, 5.215, 12.413], [9.284, 6.79, 17.168], [3.624, 5.858, 12.37], [3.134, 4.074, 14.104], [10.36, 3.306, 16.676], [10.349, 7.785, 13.511], [9.31, 7.043, 15.372], [7.788, 7.862, 17.548], [1.4, 8.099, 18.789], [2.95, 3.892, 15.97], [8.241, 5.88, 18.795], [0.29, 9.962, 14.927], [1.527, 4.506, 17.153], [1.864, 1.031, 14.282], [5.55, 9.056, 17.189], [7.36, 10.074, 19.008], [1.208, 5.912, 13.399], [5.344, 3.143, 18.971], [9.322, 4.81, 16.625], [6.508, 1.515, 19.239], [8.547, 8.843, 12.744]]}, "structure_after_r2SCAN": {"cell_angstrom": [10.5, 10.5, 30.0], "elements": "O Si O Si O O O O O O Si O Si O O O O Si O Si O O O Si O O Si O O O O Si Si Si O O Si O Si O O O O O O O Si Si Si O Si O Si Si O Si O O O O Si O Si Si O O O O O O Si O O Hf O O Hf Hf Hf Hf O Hf O O Hf O Hf Hf Hf Hf O Hf O O O Hf O O Hf Hf O O O O O O O O O O O Hf Hf O O O O O Hf O Hf Hf O Hf Hf O O O Hf O O O O O O O Hf O O O O O O O Nb O O O O O Nb O O Nb La O O Nb Nb O O O La O O O O O Nb O", "tags": "01110011101001001010010001100110000011100011000111010000011110111111101121121222211212222111122112211222212212121121222121121112222112111112121111111111111111111111111111", "positions_angstrom": [[3.092, 1.121, 7.772], [1.593, 6.961, 9.802], [5.14, 5.993, 10.159], [6.053, 10.424, 10.326], [2.183, 6.984, 5.981], [3.866, 6.94, 8.022], [1.552, 2.348, 9.612], [10.348, 4.24, 10.206], [3.058, 9.75, 12.422], [9.058, 6.115, 8.69], [3.053, 9.586, 10.804], [5.565, 9.463, 7.614], [1.804, 0.98, 8.738], [8.469, 5.725, 11.26], [3.583, 2.873, 5.958], [0.832, 9.074, 6.619], [8.633, 1.708, 10.57], [8.568, 6.41, 7.18], [1.953, 10.395, 9.909], [7.041, 9.083, 8.175], [3.903, 4.361, 8.255], [6.322, 0.849, 17.324], [1.005, 6.893, 8.293], [4.42, 4.039, 6.741], [9.868, 6.897, 6.29], [5.358, 7.795, 12.132], [7.574, 10.094, 12.982], [9.535, 0.22, 5.611], [8.294, 2.97, 8.241], [0.146, 2.222, 11.984], [4.489, 10.05, 10.23], [8.001, 0.454, 6.144], [0.483, 0.132, 6.346], [3.167, 1.306, 6.167], [6.786, 10.088, 5.406], [8.024, 4.979, 6.557], [7.21, 9.02, 17.408], [4.077, 5.068, 16.391], [7.45, 4.512, 11.67], [7.524, 7.674, 7.422], [7.779, 2.079, 5.966], [0.487, 0.898, 7.793], [6.94, 9.159, 9.76], [8.285, 3.44, 12.562], [7.997, 10.326, 7.673], [5.934, 3.531, 6.948], [3.774, 6.914, 6.377], [7.544, 2.394, 9.598], [0.917, 3.169, 10.837], [2.542, 8.092, 10.419], [7.532, 3.424, 6.889], [3.695, 10.03, 15.041], [3.947, 5.738, 9.128], [5.308, 9.598, 6.017], [4.627, 8.132, 5.665], [0.841, 7.464, 6.769], [4.285, 0.281, 5.599], [6.349, 1.29, 9.446], [6.516, 0.149, 11.833], [0.092, 7.996, 17.214], [9.019, 2.049, 12.116], [4.343, 5.45, 5.913], [9.628, 5.693, 10.136], [5.11, 6.258, 11.788], [6.954, 3.717, 10.342], [8.264, 9.659, 16.347], [2.078, 3.834, 11.71], [2.517, 5.655, 9.879], [8.596, 0.898, 13.155], [1.712, 0.873, 5.534], [2.453, 4.945, 12.843], [5.42, 5.965, 18.528], [3.862, 2.632, 22.469], [6.617, 4.447, 19.24], [1.254, 0.762, 16.857], [9.062, 7.878, 24.423], [4.201, 6.31, 20.358], [10.359, 2.627, 24.051], [2.448, 7.879, 22.95], [5.111, 2.627, 24.053], [6.582, 9.627, 22.661], [4.786, 8.842, 13.753], [1.135, 2.838, 15.057], [9.111, 6.126, 22.466], [9.129, 9.548, 20.288], [9.062, 0.88, 24.423], [10.359, 6.126, 24.051], [10.36, 9.626, 24.052], [7.696, 0.877, 22.948], [1.489, 4.343, 19.196], [5.035, 8.105, 20.083], [4.032, 2.656, 20.386], [10.521, 0.952, 20.535], [9.111, 9.626, 22.466], [3.813, 7.88, 24.427], [4.525, 0.261, 16.749], [8.08, 7.829, 20.836], [3.812, 4.384, 24.427], [2.446, 4.38, 22.952], [4.529, 6.992, 16.92], [9.406, 1.459, 16.089], [1.003, 4.377, 24.474], [3.812, 0.88, 24.426], [9.062, 4.379, 24.424], [1.334, 6.129, 22.662], [2.691, 6.05, 18.951], [9.113, 2.628, 22.465], [6.256, 7.876, 24.471], [10.477, 4.359, 20.562], [6.584, 2.627, 22.662], [3.772, 2.043, 16.008], [5.11, 9.626, 24.052], [1.427, 0.896, 19.01], [3.693, 0.16, 18.45], [6.255, 0.877, 24.474], [7.896, 2.653, 18.936], [1.333, 2.628, 22.664], [1.334, 9.629, 22.663], [7.697, 4.377, 22.948], [2.624, 2.638, 18.937], [2.446, 0.879, 22.952], [9.293, 6.154, 20.349], [5.229, 4.51, 20.684], [7.696, 7.878, 22.948], [3.767, 9.59, 20.31], [2.647, 7.76, 20.807], [2.716, 4.322, 20.833], [3.862, 9.628, 22.468], [5.11, 6.126, 24.052], [6.583, 6.127, 22.661], [3.862, 6.13, 22.467], [7.914, 4.421, 20.86], [4.734, 7.368, 14.983], [1.004, 7.878, 24.475], [0.235, 5.98, 18.572], [2.718, 0.938, 20.822], [9.372, 2.614, 20.379], [2.861, 7.949, 17.322], [0.099, 2.671, 18.559], [1.004, 0.877, 24.475], [10.009, -0.272, 18.456], [6.255, 4.376, 24.473], [5.292, 0.791, 20.438], [1.855, 9.425, 19.288], [10.09, -0.35, 16.54], [7.965, 0.881, 20.748], [6.476, 9.787, 14.152], [0.215, 6.816, 10.677], [10.413, 7.93, 20.037], [6.216, 5.22, 12.407], [9.3, 6.443, 17.066], [3.655, 5.885, 12.328], [3.176, 4.021, 13.983], [10.443, 2.936, 16.563], [10.186, 7.56, 13.437], [9.228, 6.654, 15.268], [7.731, 7.485, 17.395], [1.506, 7.647, 18.706], [2.993, 3.716, 15.823], [8.296, 5.55, 18.683], [0.36, 9.58, 14.835], [1.601, 4.164, 17.074], [1.904, 0.719, 14.274], [5.615, 8.881, 17.063], [7.456, 9.715, 18.894], [1.24, 5.844, 13.333], [5.445, 2.772, 18.882], [9.41, 4.437, 16.553], [6.656, 1.162, 19.165], [8.505, 8.851, 12.652]]}, "run_times": ["melt and quench of 2 cells with the learned potential PET-MAD, 64 runs (170 atoms): 2,543 to 5,488 s each on 4 vCPUs (AMD EPYC, Intel Xeon).", "r²SCAN relaxation, 128 runs (170 atoms): 110 to 845 s each on 16 vCPUs (AMD EPYC, Intel Xeon).", "HSE06 single point, 4 runs (170 atoms): 463 to 545 s each on 16 vCPUs (AMD EPYC)."]}